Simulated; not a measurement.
{"formula": "CuO", "space_group": "P4_2/mmc", "property": "relaxed structure and ground state", "method": {"name": "vdW-DF-cx", "program": "VASP 6.6.1", "in_general": "The crystal is relaxed with density functional theory in VASP, a plane-wave PAW code, using vdW-DF-cx, a nonlocal van der Waals functional, with spin. DFT starts from a learned potential's guess (PET-MAD or PET-OMat) where that lies near the starting structure, and from the starting structure too where the guess goes far. A few collinear magnetic orders are tried wherever a moment survives, and the relaxation keeps the starting symmetry unless such an order lowers it. All this is at 0 K, for perfectly ordered crystals, without zero-point energy, spin–orbit coupling or a Hubbard U. VASP gives the energies, forces and stresses, and our own optimiser moves the atoms and the cell, with the stress corrected for the finite cutoff."}, "values": {"volume_Å3_per_atom": 10.8, "density_g_per_cm3": 6.12, "formation_energy_eV_per_atom": -0.638, "band_gap_eV": 0.0, "magnetic_order": "none"}, "structure": {"cell": {"a": 2.901, "c": 5.133}, "sites": [["Cu", "2c", 0, 0.5, 0], ["O", "2e", 0, 0, 0.25]], "relaxed_in": "vdW-DF-cx", "starting_structure": "a measured one from the Crystallography Open Database", "before_relaxation": {"space_group": "C2/c", "cell": {"a": 4.684, "b": 3.423, "c": 5.129, "beta": 99.54}, "sites": [["Cu", "4c", 0.25, 0.25, 0], ["O", "4e", 0, 0.0816, 0.25]]}}, "measured": ["The calculation began from the structure of COD 7212242 (Volanti et al., CrystEngComm, 2010, doi:10.1039/b922978g)."], "notes_on_the_results": {"notes": ["Relaxed CuO: space group P4_2/mmc, 4 atoms in the primitive cell, 10.80 Å³ per atom, 6.12 g/cm³", "The crystal began in space group C2/c with 4 atoms in the primitive cell, and ended within 0.03 Å of this higher symmetry.", "Neighbours: Cu has 4 O at 1.94 Å and 4 Cu at 2.90 Å [CuO₄ square, angles 83 to 97°]. O has 4 Cu at 1.94 Å.", "DFT ends in this structure both from the starting structure and from a learned potential's guess.", "Formation energy: −0.638 eV per atom, from fcc Cu (space group Fm-3m) and O₂ molecules.", "Magnetism: no moments. No lower state came from starting with parallel or opposed spins.", "Band gap (vdW-DF-cx): none, so it is a metal. The density of states at the Fermi level, averaged over about 0.1 eV, is 0.55 per eV per atom."]}, "run_times": {"this_calculation": ["VASP, vdW-DF-cx single point, 12 runs (light settings): from 15 s (4 atoms, 324 k-points) to 1.9 min (8 atoms, 192 k-points, spin-polarised) on 16 vCPUs, summing to 8.9 min.", "The learned potential PET-OMat, finite-difference Hessian to precondition DFT's relaxation, 4 runs (4 atoms): 9 to 11 s each on 4 vCPUs (AMD EPYC), summing to 40 s.", "VASP, vdW-DF-cx relaxation, 4 runs (4 atoms): from 63 s (192 k-points, 3 steps) to 3.0 min (2,366 k-points, 3 steps) on 16 vCPUs, summing to 8.3 min.", "VASP, vdW-DF-cx single point with band energies (4 atoms, 980 k-points, bands at 380 k-points): 71 s on 16 vCPUs (AMD EPYC).", "Together these used 5.0 vCPU-hours."]}}